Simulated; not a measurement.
{"formula": "Sr3Y2Ge3O12", "space_group": "Ia-3d", "property": "dielectric response", "method": {"name": "r²SCAN perturbation theory, at 0 K", "program": "dft", "known_error": "In our tests against measurements, in r²SCAN, electronic permittivities of main-group and closed-shell compounds were typically 4% too high (65 crystals), and static ones under 20 were 4% off (85, mostly measured at room temperature)."}, "notes": ["The indices and the reflectance, at normal incidence, hold well below the gap and above the vibrations, and the polarisability is by Clausius and Mossotti's relation.", "Tensors have x along a and y in the plane of a and b, and a Born tensor is that of the atom at its site's listed position, with a row for each direction of the field.", "The listed frequencies are harmonic, at Γ and transverse, with each degenerate set given once. Stability away from Γ wasn't calculated.", "The remaining notes are on the crystal's structure and ground state.", "The gap in r²SCAN is typically 20 to 30% too narrow, by our tests."], "structure": {"cell": {"a": 13.113}, "sites": [["Sr", "24c", 0.125, 0, 0.25], ["Y", "16a", 0, 0, 0], ["Ge", "24d", 0.375, 0, 0.25], ["O", "96h", 0.0395, 0.0518, 0.659]], "relaxed_in": "r²SCAN", "starting_structure": "a calculated one from the Materials Project"}, "values": {"static_permittivity": 10.5, "electronic_permittivity": 3.36, "ionic_permittivity": 7.17, "refractive_index": 1.83, "principal_refractive_indices": [1.832, 1.832, 1.832], "birefringence": 0.0, "reflectance_below_the_gap": 0.086, "electronic_polarisability_Å3_per_formula_unit": 29.6, "static_permittivity_tensor": [[10.5, 0, 0], [0, 10.5, 0], [0, 0, 10.5]], "electronic_permittivity_tensor": [[3.35, 0, 0], [0, 3.35, 0], [0, 0, 3.35]], "born_charges_e": [{"site": "Sr", "mean": 2.46, "tensor": [[2.71, 0, 0], [0, 2.33, 0.25], [0, 0.25, 2.33]]}, {"site": "Y", "mean": 3.91, "tensor": [[3.91, -0.44, -0.16], [-0.16, 3.91, -0.44], [-0.44, -0.16, 3.91]]}, {"site": "Ge", "mean": 3.31, "tensor": [[3.61, 0, 0], [0, 3.16, -0.24], [0, 0.24, 3.16]]}, {"site": "O", "mean": -2.1, "tensor": [[-2.01, 0.07, -0.52], [0.17, -1.67, 0.12], [-0.56, 0.14, -2.6]]}], "infrared_active_frequencies_cm-1": [72, 102, 116, 137, 167, 203, 223, 245, 260, 269, 346, 358, 377, 441, 641, 656, 693], "permittivity_that_each_adds": [0.65, 0.0, 0.19, 0.41, 0.01, 0.13, 1.61, 1.36, 0.16, 0.01, 1.26, 0.01, 0.48, 0.0, 0.4, 0.33, 0.17], "other_optical_frequencies_cm-1": [79, 103, 108, 111, 111, 112, 114, 120, 123, 127, 153, 153, 155, 161, 162, 169, 178, 178, 182, 185, 187, 191, 200, 204, 206, 223, 224, 224, 226, 263, 264, 276, 279, 282, 288, 295, 297, 302, 312, 313, 322, 328, 339, 344, 346, 351, 360, 366, 377, 381, 395, 403, 409, 410, 430, 439, 440, 441, 448, 449, 455, 474, 497, 649, 659, 666, 675, 683, 683, 705, 728, 739, 745, 749, 754, 757, 759, 771, 773, 787], "highest_polar_longitudinal_frequency_cm-1": 769}, "ground_state": {"method": "r²SCAN", "program": "dft", "energy_above_hull_meV_per_atom": 0, "magnetic_order": "none"}, "notes_on_the_results": {"notes": ["Of the 7.17 that the ions add to the mean permittivity, 1.61 comes from the vibration at 223 cm⁻¹ (kinetic energy 52% Y, 30% O and 16% Ge), 1.36 from that at 245 cm⁻¹ (30% Sr, 29% O, 26% Y and 15% Ge) and 1.26 from that at 346 cm⁻¹ (90% O). The lowest vibration that adds 0.1 or more is at 72 cm⁻¹ (48% Sr, 29% Y, 13% Ge and 10% O), and adds 0.65. The polar vibrations' mean frequency, weighted by what each adds and taken over inverse squares, is 173 cm⁻¹.", "The lowest optical vibration's kinetic energy is 48% Sr, 29% Y, 13% Ge and 10% O, and the highest one's 84% O and 16% Ge.", "The structure's symmetry forbids piezoelectricity."]}, "run_times": {"this_property": ["r²SCAN DFPT Γ-point phonons, permittivity and Born charges with their ground state (80 atoms, 2×2×2 k-mesh, further k-points of its own for the field's response): 2.5 min on 16 vCPUs (Intel Xeon)."]}}